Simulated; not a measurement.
{"formula": "Ti3MoZn", "space_group": "Cmcm", "property": "electric field gradients and quadrupole couplings", "method": {"name": "r²SCAN", "program": "dft", "known_error": "In our tests on 74 crystals, 83 quadrupole couplings of various elements lay typically 10% from the measured ones, and within 25% four times in five, though small ones can be far off."}, "notes": ["The gradients are for atoms at rest. Vzz is the tensor's principal value of largest size. A coupling is the size of eQVzz/h, for the isotope's tabulated quadrupole moment Q (Stone, IAEA, INDC(NDS)-0833, 2021). A site's number counts its element's sites in the structure's order."], "caution": "Some of these results are doubtful; see the notes after them.", "values": {"sites": {"Ti1": {"Vzz_1e21_V_per_m2": 1.4, "asymmetry": 0.72, "isotope": "49Ti", "quadrupole_coupling_size_MHz": 8.35, "highest_NQR_line_MHz": 1.69}, "Ti2": {"Vzz_1e21_V_per_m2": -0.18, "asymmetry": 0.83, "isotope": "49Ti", "quadrupole_coupling_size_MHz": 1.07, "highest_NQR_line_MHz": 0.212}, "Ti3": {"Vzz_1e21_V_per_m2": 1.09, "asymmetry": 0.55, "isotope": "49Ti", "quadrupole_coupling_size_MHz": 6.48, "highest_NQR_line_MHz": 1.35}, "Mo": {"Vzz_1e21_V_per_m2": -2.47, "asymmetry": 0.01, "isotope": "95Mo", "quadrupole_coupling_size_MHz": 1.31, "highest_NQR_line_MHz": 0.394}, "Zn": {"Vzz_1e21_V_per_m2": 0.1, "asymmetry": 0.8, "Vzz_axis": "along b", "isotope": "67Zn", "quadrupole_coupling_size_MHz": 0.297, "highest_NQR_line_MHz": 0.081}}}, "structure": {"cell": {"a": 4.337, "b": 16.748, "c": 4.342}, "sites": [["Ti", "4c", 0, 0.0549, 0.25], ["Ti", "4c", 0, 0.2499, 0.25], ["Ti", "4c", 0, 0.4442, 0.25], ["Mo", "4c", 0, 0.8461, 0.25], ["Zn", "4c", 0, 0.6541, 0.25]], "relaxed_in": "r²SCAN", "starting_structure": "a calculated one from the Alexandria database"}, "ground_state": {"method": "r²SCAN", "program": "dft", "energy_above_hull_meV_per_atom": 29, "magnetic_order": "none"}, "notes_on_the_results": {"notes": ["At Ti1, Ti2, Ti3 and Mo, a coarser mesh of k-points may change the gradient by up to a quarter, or by 0.04 × 10²¹ V/m² where it is small.", "Where the asymmetry is near 1, Vzz's sign and axis say little."]}, "run_times": {"this_property": ["r²SCAN single point with electric field gradients, 2 runs (10 atoms): 14 s (2,688 k-points) and 15 s (1,200 k-points) on 16 vCPUs (AMD EPYC)."]}}